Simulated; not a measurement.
{"formula": "YAsTe", "space_group": "Pnma", "property": "refractive index and optical absorption", "method": {"name": "r²SCAN+rVV10 by independent particles, moved to HSE06's gap, without excitons, local fields, phonons or spin–orbit coupling", "program": "dft", "known_error": "In our tests on 54 crystals with direct gaps over 1.2 eV, it missed the refractive index measured below the gap by 3% on average, while Abbe numbers were about a quarter too high, and absorption near the edge was often only half the measured."}, "notes": ["If p, d or f levels of Te form a band edge, spin–orbit coupling mixes them, which can shrink the spread between polarisations.", "Coordinates of k are in the reciprocal axes of the conventional cell."], "caution": "The crystal's structure or ground state is in some doubt; see the notes after the results.", "values": {"refractive_index_at_long_wavelengths": 4.14, "electronic_permittivity": 17.2, "refractive_index_at_589_nm": 4.44, "refractive_index_at_589_nm_by_polarisation": {"along a": 4.68, "along b": 4.87, "along c": 3.76}, "birefringence_at_long_wavelengths": 0.605, "birefringence_at_589_nm": 1.107, "abbe_number": null, "onset_of_direct_absorption_at_1_per_μm_eV": 0.63, "onset_above_band_gap_eV": 0.06, "onset_of_direct_absorption_at_10_per_μm_eV": 1.11, "direct_absorption_at_589_nm_per_μm": 30, "efficiency_of_an_ideal_solar_cell_0.5_μm_thick_by_direct_absorption_percent": 17.1}, "structure": {"cell": {"a": 7.527, "b": 4.043, "c": 9.901}, "sites": [["Y", "4c", 0.2308, 0.25, 0.1587], ["As", "4c", 0.096, 0.25, 0.4607], ["Te", "4c", 0.085, 0.25, 0.8516]], "relaxed_in": "r²SCAN+rVV10", "starting_structure": "a calculated one, made by putting other elements into a structure from the Materials Project or the Crystallography Open Database and relaxing it with the learned potential PET-OMat"}, "ground_state": {"method": "r²SCAN+rVV10", "program": "dft", "energy_above_hull_meV_per_atom": 0, "magnetic_order": "none"}, "notes_on_the_results": {"notes": ["Every transition is moved up by 0.22 eV, which makes the least direct gap 0.60 eV, as in HSE06. The band gap in HSE06 is 0.58 eV, and without phonons nothing is absorbed between the two.", "The transition across r²SCAN+rVV10's least direct gap, at the zone-boundary point k = (0.5, 0, 0.5), is allowed: its Kane energy 2|p|²/m is 1.23 eV, as a mean over polarisations (1.6 along a, 0.00 along b and 2.0 along c). Several states lie at each end, and the Kane energy is summed over those at one end.", "Some polarisation reaches 1 per μm at 0.61 eV, and at 0.95 eV all of them do, a spread of 0.34 eV. By axis, it is first reached at 0.62 eV along a, 0.95 eV along b and 0.61 eV along c.", "Up to 8 eV, the mean ε₂, smoothed, has a peak of 18 at 3.5 eV.", "Light of 589 nm lies above the direct gap, so the index there is the real part of a complex one, which we haven't tested and which can change fast with the wavelength. The mean index doesn't rise from 656 nm to 486, where it is 4.56 and 4.44, so it has no Abbe number.", "The mean indices, the absorption, its onsets and the efficiency are from n and k averaged over the three principal polarisations, whose permittivities are the eigenvalues of the complex tensor. The electronic permittivity is the mean of those eigenvalues in the static limit, and so needn't be the mean index squared. At 589 nm the three polarisations have indices of 3.76, 4.68 and 4.87, and coefficients 4πk/λ of 16, 24 and 50 per μm. Where the polarisations differ much, a real film or powder can be far from their mean, depending on its grains' size and orientation.", "Sunlight (AM1.5G) offers 63.5 mA/cm² above the band gap of 0.58 eV, of which a film 500 nm thick on a mirror, with no reflection at its front, absorbs 60.4. With only the radiative loss of a perfect absorber with that gap, a film's efficiency would be 17.1%.", "The onsets share the error of HSE06's gap. In our tests on 27 semiconductors to which it gave under 1 eV, HSE06 missed the measured gap by 0.2 eV on average.", "The remaining notes are on the crystal's structure and ground state.", "In r²SCAN+rVV10, a gap as narrow as this crystal's is often half the real one, or less."]}, "run_times": {"this_property": ["HSE06 single point with band energies (12 atoms, 72 k-points, bands at 5 k-points): 42 s on 16 vCPUs (AMD EPYC).", "r²SCAN+rVV10 single point with independent-particle optics, 2 runs (12 atoms, 120 k-points): 32 s (1 k-point for the optics, 36 empty bands) and 19 min (76 empty bands) on 4 vCPUs (AMD EPYC).", "Together these used 91 vCPU-minutes."]}}